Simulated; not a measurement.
{"formula": "Ge3Sb4O12", "space_group": "I-43d", "property": "Seebeck coefficient against doping and temperature", "of": {"carriers": "holes"}, "method": {"name": "Boltzmann equation at a constant relaxation time, on r²SCAN's bands with spin–orbit coupling", "program": "The DFT code and BoltzTraP2 26.3.1", "known_error": "In our only tests with gaps over 1 eV in r²SCAN, on three oxides and TiCoSb, whose gaps reach 2.2 eV, it fell short of all 14 measured coefficients, typically by a third."}, "notes": ["BoltzTraP2 interpolated the bands from 40 k-points that symmetry leaves distinct, and misses further points near the edges by about 3 meV.", "Each mass is that of one parabolic band with as many holes and the same conductivity or Seebeck coefficient.", "While one sign of carrier conducts, the coefficient depends on how the relaxation time changes with energy, and not on its length. The second set of values has scattering in proportion to the density of states, which in doped crystals missed measurements by more, nearly always falling short, and sometimes had the wrong sign.", "The highest power factor is sought among the dopings of 10¹⁷ to 10²¹ per cm³ that give the coefficient the carriers' own sign, and leave the Fermi level within 0.5 eV of the gap.", "Doping only moves the Fermi level in the static crystal's bands, which is crude at 10²¹ per cm³. Phonon drag and polarons are left out, and whether the crystal can be so doped or so heated isn't calculated.", "The remaining notes are on the crystal's structure and ground state.", "The gap in r²SCAN is typically 20 to 30% too narrow, by our tests."], "values": {"net_doping_per_cm3": [1e+18, 1e+19, 1e+20, 1e+21], "seebeck_coefficient_microvolt_per_K": {"300 K": [685, 487, 290, 103], "600 K": [740, 542, 343, 143], "900 K": [774, 576, 377, 179]}, "seebeck_coefficient_with_scattering_by_density_of_states_microvolt_per_K": {"300 K": [630, 432, 237, 57], "600 K": [703, 505, 307, 111], "900 K": [749, 551, 353, 158]}, "conductivity_over_relaxation_time_1e18_per_ohm_m_s": {"300 K": [0.0073, 0.073, 0.72, 5.9], "600 K": [0.0045, 0.045, 0.44, 3.6], "900 K": [0.003, 0.03, 0.3, 2.6]}, "fermi_level_below_the_valence_band_top_eV": {"300 K": [-0.15, -0.09, -0.03, 0.06], "600 K": [-0.36, -0.24, -0.12, 0.02], "900 K": [-0.58, -0.4, -0.22, -0.03]}, "conductivity_mass_in_electron_masses": {"300 K": [3.8, 3.9, 3.9, 4.8], "600 K": [6.3, 6.3, 6.4, 7.7], "900 K": [9.3, 9.3, 9.5, 11]}, "seebeck_mass_in_electron_masses": {"300 K": [4.4, 4.4, 4.4, 3.7], "600 K": [3.4, 3.4, 3.3, 2.9], "900 K": [2.9, 2.9, 2.9, 2.7]}, "highest_power_factor_over_relaxation_time_1e10_W_per_m_K2_s": {"300 K": 8.3, "600 K": 8.4, "900 K": 8.3}, "doping_at_that_power_factor_per_cm3": {"300 K": 4e+20, "600 K": 5e+20, "900 K": 8e+20}, "seebeck_coefficient_at_that_power_factor_microvolt_per_K": {"300 K": 176, "600 K": 197, "900 K": 198}, "gap_of_these_bands_eV": 3.98}, "structure": {"cell": {"a": 10.553}, "sites": [["Ge", "12a", 0.375, 0, 0.25], ["Sb", "16c", 0.0979, 0.0979, 0.0979], ["O", "48e", 0.0337, 0.1189, 0.6786]], "relaxed_in": "r²SCAN", "starting_structure": "a calculated one from the Materials Project"}, "ground_state": {"method": "r²SCAN", "program": "dft", "energy_above_hull_meV_per_atom": 8, "magnetic_order": "none"}, "notes_on_the_results": {"notes": ["The bands have a gap of 3.98 eV, against a gap of 4.01 eV without spin–orbit coupling.", "Within 0.3 eV of their top, the valence bands have maxima at H (one valley, shared by 2 bands), at Γ (one valley, 0.21 eV lower) and at P (2 valleys, 0.23 eV lower). Valleys with a barrier of under 15 meV between them count as one."]}, "run_times": {"this_property": ["r²SCAN+SOC single point with band energies, 4 runs (38 atoms, 3×3×3 k-mesh): from 33 s (bands at 2 k-points) to 2.4 min (bands at 43 k-points) on 16 vCPUs (Intel Xeon), summing to 5.3 min.", "BoltzTraP2, band interpolation and Boltzmann transport (38 atoms, 32 bands, 40 irreducible k-points): 5 s on 4 vCPUs (AMD EPYC).", "BoltzTraP2, band interpolation and search for valleys (38 atoms, 32 bands, 40 irreducible k-points): 4 s on 4 vCPUs (AMD EPYC).", "Together these used 85 vCPU-minutes."]}}